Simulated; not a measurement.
{"formula": "NbPt6Zn", "space_group": "P4/mmm", "property": "plasma frequency and Fermi velocity", "method": {"name": "r²SCAN", "program": "The DFT code and BoltzTraP2 26.3.1", "known_error": "In our tests on 28 metals, its plasma frequencies missed the measured ones by 13% in the median and were mostly too high, most of all in the magnets Fe and FeSn, at 1.7 and 2.6 times the measured."}, "notes": ["BoltzTraP2 interpolated the bands from 1014 irreducible k-points. The sums over the Fermi surface are at 300 K, without spin–orbit coupling. The plasma frequency is Drude's, unscreened. All electrons are taken to have one mean free path λ, which isn't calculated. Correlations that make electrons heavier are left out."], "structure": {"cell": {"a": 3.95, "c": 7.796}, "sites": [["Nb", "1a", 0, 0, 0], ["Pt", "1c", 0.5, 0.5, 0], ["Pt", "1d", 0.5, 0.5, 0.5], ["Pt", "4i", 0, 0.5, 0.2482], ["Zn", "1b", 0, 0, 0.5]], "relaxed_in": "r²SCAN", "starting_structure": "a calculated one from the Alexandria database"}, "values": {"plasma_frequency_eV": 3.32, "rms_fermi_velocity_1e5_m_per_s": 3.6, "resistivity_times_mean_free_path_1e-16_ohm_m2": 18.2, "lowest_plasma_frequency_eV": 3.19, "highest_plasma_frequency_eV": 3.39, "resistivity_times_mean_free_path_along_best_axis_1e-16_ohm_m2": 17.8, "resistivity_times_mean_free_path_along_worst_axis_1e-16_ohm_m2": 19.0}, "ground_state": {"method": "r²SCAN", "program": "dft", "energy_above_hull_meV_per_atom": 0, "magnetic_order": "none"}, "notes_on_the_results": {"notes": ["The plasma frequency is 3.39 eV in the ab plane and 3.19 along c, with a root mean square of 3.32. On their own k-mesh, these sums have 0.50 states per eV and atom at the Fermi level.", "The resistivity times λ is 17.8 × 10⁻¹⁶ Ω m² in the ab plane and 19.0 along c, with a harmonic mean of 18.2."]}, "run_times": {"this_property": ["r²SCAN single point with band energies, 2 runs (8 atoms, 384 k-points): 14 s (bands at 72 k-points) and 21 s (bands at 168 k-points) on 4 vCPUs (AMD EPYC).", "r²SCAN single point with band energies, 5 runs (8 atoms, 384 k-points): from 11 s (bands at 405 k-points) to 17 s (bands at 1,014 k-points) on 16 vCPUs (AMD EPYC), summing to 66 s.", "BoltzTraP2, band interpolation and Boltzmann transport, 4 runs (8 atoms, 8 bands): from 5 s (168 irreducible k-points) to 17 s (1,014 irreducible k-points) on 4 vCPUs (AMD EPYC), summing to 37 s.", "Together these used 22 vCPU-minutes."]}}